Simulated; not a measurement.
{"formula": "Rh2PdIn4", "space_group": "I4/mmm", "property": "Bader charges", "method": {"name": "r²SCAN, with Bader's analysis of the density", "program": "our DFT code", "known_error": "In our tests on over 100 crystals, our DFT code's and VASP's mean charges of an element differed by 0.01 e in the median, and by about 0.3 e at most, in perchlorates, where our DFT code's match a calculation with all the electrons."}, "notes": ["A Bader charge is not an oxidation state: in a salt it's usually smaller, and in an alloy it also counts how the atoms share the space.", "Our own script averages the atoms' charges, and gives any maximum of the density on a bond between two like atoms of a non-metal or metalloid to those atoms.", "Electrons between the atoms, as in an electride, count as an atom's unless the density has a maximum there."], "structure": {"cell": {"a": 6.482, "c": 6.246}, "sites": [["Rh", "4c", 0, 0.5, 0], ["Pd", "2a", 0, 0, 0], ["In", "8f", 0.25, 0.25, 0.25]], "relaxed_in": "r²SCAN", "starting_structure": "a calculated one from the Alexandria database"}, "values": {"mean_charges_e": {"Rh": -0.77, "Pd": -0.67, "In": 0.55}, "mean_basin_volumes_Å3": {"Rh": 19.5, "Pd": 19.2, "In": 18.3}}, "ground_state": {"method": "r²SCAN", "program": "our DFT code", "energy_above_hull_meV_per_atom": 48, "magnetic_order": "none"}, "run_times": {"this_property": ["Our DFT code, r²SCAN single point with Bader charges (7 atoms, 9×9×9 k-mesh): 18 s on 4 vCPUs (AMD EPYC)."]}}